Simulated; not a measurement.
{"formula": "ZnGe2Br6", "space_group": "C2/c", "property": "relaxed structure and formation energy", "method": {"name": "r²SCAN+rVV10", "program": "dft", "known_error": "On crystals of molecules or chains in our tests, it missed measured formation enthalpies by 0.07 eV per atom and volumes by 3% on average. Its competing phases and elements may have used any of our builds. Put on one zero, their energies agreed within 0.13 meV per atom in nine of ten, but about one magnetic run in fifty ended in another state."}, "notes": ["A learned potential took the relaxation's first steps, and DFT finished it. No distortion of lower symmetry was looked for, except any that an order of spins or orbitals brings, so the crystal may be unstable against one.", "The hull is built from a list of measured and predicted phases of these elements, in the same method. Most of those were relaxed by a learned potential and then loosely by DFT, which in a few left the potential's cell as it was.", "A label such as Br1 counts that element's sites, in the structure's order.", "The formation energy is relative to hcp Zn, diamond Ge and solid Br₂.", "Our list of phases has no other structure of this formula, so none was compared.", "The gap of a halide in r²SCAN+rVV10 is typically 25 to 35% too narrow, by our tests."], "values": {"formation_energy_eV_per_atom": -0.687, "energy_above_hull_meV_per_atom": 26, "cohesive_energy_eV_per_atom": 2.76, "band_gap_eV": 2.46, "gap_is_direct": true, "least_direct_gap_eV": 2.46, "density_g_per_cm3": 4.25, "volume_Å3_per_atom": 29.95, "magnetic_order": "none", "dimensions_of_bonding": 1, "is_polar": false, "nearest_neighbours_Å": {"Zn–Br": 2.41, "Ge–Br": 2.51}, "neighbours": {"Zn": "4 Br (2 at 2.41 and 2 at 2.44 Å) [ZnBr₄ tetrahedron, angles 103 to 120°]", "Ge": "6 Br (3 at 2.51 to 2.60 and 3 at 3.15 to 3.28 Å) [GeBr₃ trigonal pyramid]", "Br1": "1 Zn at 2.44 Å and 1 Ge at 2.60 Å (Zn–Br–Ge 116°)", "Br2": "1 Zn at 2.41 Å and 1 Ge at 2.60 Å (Zn–Br–Ge 119°)", "Br3": "4 Ge (1 at 2.51 and 3 at 3.15 to 3.28 Å)"}, "lowest_mixture_of_other_formulas": [{"formula": "GeBr2", "space_group": "P2_1/c", "share_of_atoms": 0.667, "formation_energy_eV_per_atom": -0.563, "structure_is_from": "the Materials Project"}, {"formula": "ZnBr2", "space_group": "I4_1/acd", "share_of_atoms": 0.333, "formation_energy_eV_per_atom": -1.011, "structure_is_from": "the Materials Project"}], "energy_above_that_mixture_meV_per_atom": 26}, "structure": {"cell": {"a": 12.418, "b": 17.17, "c": 5.78, "beta": 118.98}, "sites": [["Zn", "4e", 0, 0.1814, 0.25], ["Ge", "8f", 0.1457, 0.4025, 0.1716], ["Br", "8f", 0.1159, 0.0925, 0.6172], ["Br", "8f", 0.1319, 0.2518, 0.1265], ["Br", "8f", 0.1439, 0.4111, 0.6031]], "relaxed_in": "r²SCAN+rVV10", "before_relaxation": {"source": "a calculated one from the Alexandria database", "space_group": "C2/c", "cell": {"a": 12.743, "b": 17.845, "c": 6.121, "beta": 118.31}, "sites": [["Zn", "4e", 0, 0.1839, 0.25], ["Ge", "8f", 0.1473, 0.4005, 0.1926], ["Br", "8f", 0.1169, 0.0987, 0.5991], ["Br", "8f", 0.1306, 0.2544, 0.1357], ["Br", "8f", 0.1337, 0.4127, 0.5892]]}}, "notes_on_the_results": {"notes": ["Through its 4 Br, Zn shares corners with 4 Ge. Through its 6 Br, Ge shares edges with 5 Ge, and corners with 2 Zn and 2 Ge (Ge–Br–Ge 174°).", "The strongest bonds, judged by their lengths, form chains, and the shortest contact between those is Ge–Br at 3.22 Å.", "No moments survive from a start with parallel spins.", "The band gap is direct, at a point near k = (0.57, 0, −0.52). The conduction bands are as low at the zone-boundary point k = (0.5, 0.5, −0.5), to within 0.01 eV. Here k is in the reciprocal axes of the conventional cell."]}, "run_times": {"relaxation_and_ground_state": ["The learned potential PET-MAD, first guess at the structure, which DFT may not use (18 atoms): 11 s on 4 vCPUs (AMD EPYC).", "r²SCAN+rVV10 single point (18 atoms, 24 k-points, spin-polarised): 10 s on 16 vCPUs (Intel Xeon).", "r²SCAN+rVV10 relaxation, 2 runs (18 atoms): 16 s (72 k-points, 2 steps) and 27 s (24 k-points, 9 steps) on 16 vCPUs (Intel Xeon).", "r²SCAN+rVV10 single point with band energies, 4 runs (18 atoms, 24 k-points): from 8 s (bands at 42 k-points) to 24 s (bands at 51 k-points) on 16 vCPUs, summing to 58 s.", "Together these used 30 vCPU-minutes."]}}